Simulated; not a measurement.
{"step": "CH3CHCH2* → CH3CHCH* + H*", "face": "Ti₅Si₃(0001)", "about": "Part of a network of reactions for the thermal atomic layer deposition of Ti5Si3 on itself. The slab was cut from the crystal at rev-vdW-DF2's lattice (a = 7.444, c = 5.105 Å), and is 7.7 Å thick, with its lowest 53% of atoms held and Si and Ti outermost. In rev-vdW-DF2 it had the lowest surface energy of 13 endings of 3 low-index faces that aren't polar, each in its smallest cell, at chemical potentials midway between those of the film's equilibria with its two neighbouring solids. It's a magnet in rev-vdW-DF2, with up to 0.3 μB on an atom, and the learned potentials that proposed its structures take no spin. In rev-vdW-DF2's tests of this slab with Cl, CO and an adatom, a finer k-mesh than the energies' moved an energy of adsorption by up to 0.005 eV (0.2%), and more held layers by 0.08 eV (3.8%), where the percentages are of those energies' mean size. The moments lie in the slab's held underside, and the calculated crystal has none. They vary by a few μB a cell with the method and the k-mesh, at little cost in energy. r²SCAN+rVV10 would make the clean slab a stronger magnet, and 10 meV an atom lower than without spin, but that state isn't used.", "method": "Plane-wave PAW DFT in our DFT code. rev-vdW-DF2 made the structures and vibrations, from starts that learned potentials proposed, and r²SCAN+rVV10, optB88-vdW and RPBE are single points on those structures. optB88-vdW is close kin to rev-vdW-DF2, so their agreement shows little, and RPBE has no dispersion, so it binds large fragments too weakly. A star marks what is adsorbed. Each fragment is alone in its cell on a clean face, where a film that grows is crowded and rough. Energies are electronic, with no zero-point energy unless they say so. The slab is Ti54Si36, with its lowest 48 atoms held, in a cell of 1.44 nm² by 25 Å, with a dipole correction. Its k-mesh is 2×2 shifted for structures and 3×3 shifted for energies, which are extrapolated from a Gaussian smearing of 0.2 eV. Each energy had a search for lower electronic states. rev-vdW-DF2's also tested for a magnet, and the other methods have spin only where it found one. Wavenumbers are with the slab held still, so by the reduced mass the stretch of a bond to one of its atoms is too low, by up to about half where that atom is much the lighter. Reactants and products are each at their lowest found, and apart, from runs that aren't among those timed here. Free molecules and solids were relaxed in rev-vdW-DF2 too, in cells and meshes of their own, and each method has one cutoff for them and the slab. Atoms count as bonded within 1.22 times the sum of their covalent radii plus 0.1 Å, and hollows of different stacking aren't told apart.", "search": "The learned potential PET-MAD began 18 scans and 40 guesses with the bonds half made, and refined the lowest, which it also tried at 24 other places. Another learned potential climbed from 32 copies of the lowest tops. DFT tried 3 of the lowest paths, and a lower one may exist. Moves between sites and conformers are taken to be faster than the step. One calculator jumped between all these structures, which is the likely cause of any warning on its trajectory's energy.", "known_errors": ["Against 15 barriers of small molecules on Ru, Rh, Ir and NiAl, derived from measurements (three are those of functionals that match molecular beams, one of them RPBE), the mean absolute error was 0.41 eV (46% of the mean size) in rev-vdW-DF2, 0.50 (55%) in r²SCAN+rVV10, 0.35 (39%) in optB88-vdW and 0.16 (18%) in RPBE. On average rev-vdW-DF2 put the 7 from the gas 0.56 eV (77%) too low, the 5 splittings on the surface 0.29 eV (31%) too low and the 3 recombinations 0.28 eV (22%) too high. In rev-vdW-DF2, 29 differences between them of over 0.2 eV (0.87 on average) were 58% off, and 86% had the right sign. So rev-vdW-DF2 missed our pass mark (0.2 eV and 25%, with differences under 50% off and 85% right in sign). RPBE met it. Trends between faces are barely tested. No measured case had a halogen, a precursor or a large ligand, or was on Mo or a silicide.", "A random 162 steps were searched again on PET-MAD alone, about three times as hard and from another seed. In rev-vdW-DF2 its top was over 0.1 eV lower (about 14% of a typical barrier) in 24, and that much higher in 11. Only 10 of the lower ones were converged saddles that lead to the products, and those were at most 0.5 eV lower.", "As a test of the program alone, VASP made r²SCAN+rVV10 single points on the same structures for 1099 steps of smaller fragments without spin. Its barriers differed from our DFT code's by a mean 0.004 eV (0.6% of their mean size), and by at most 0.03."], "outcome": "The top is a saddle that was converged on DFT's forces, with a negative curvature along its mode. DFT relaxations from its two sides gave the structures before and after it. Those could stop at 0.05 eV/Å, so either may be a shelf and no true minimum.", "top_above_the_reactants_eV": {"rev-vdW-DF2": 0.65, "r²SCAN+rVV10": 0.71, "optB88-vdW": 0.78, "RPBE": 0.86, "range": "0.21 eV, 28% of their mean size (0.13 eV without RPBE)"}, "top_above_the_free_molecule_eV": {"rev-vdW-DF2": -1.21, "r²SCAN+rVV10": -1.3, "optB88-vdW": -1.03, "RPBE": -0.01, "range": "1.29 eV, 145% of their mean size (0.27 eV without RPBE)", "signs": "too near zero to tell"}, "reaction_energy_eV": {"rev-vdW-DF2": -1.17, "r²SCAN+rVV10": -1.21, "optB88-vdW": -1.07, "RPBE": -0.88, "range": "0.33 eV, 30% of their mean size (0.14 eV without RPBE)", "signs": "agree"}, "rates": {"about": "By transition-state theory, at kT/h over the highest in free energy of the top and the two sides, with no tunnelling, diffusion or count of equivalent paths. Where two fragments meet, a constant is per site, and is to be multiplied by both coverages. The adsorbate's atoms vibrate harmonically on a rigid slab, with imaginary modes and those under 50 cm⁻¹ raised to that, which understates the entropy of what is loosely bound.", "°C": [200, 300, 400], "forward": {"rev-vdW-DF2_zero_point_change_to_the_top_eV": -0.15, "rev-vdW-DF2_prefactor_over_the_top_at_300_°C_per_s": "6.7e+12", "log10_rate_constant_per_s": {"rev-vdW-DF2": [7.4, 8.4, 9.1], "r²SCAN+rVV10": [6.8, 7.9, 8.7], "optB88-vdW": [6.0, 7.2, 8.1], "RPBE": [5.2, 6.6, 7.5], "range": [2.2, 1.8, 1.6], "range_without_RPBE": [1.4, 1.2, 1.0]}}, "backward": {"rev-vdW-DF2_zero_point_change_to_the_top_eV": -0.02, "rev-vdW-DF2_prefactor_over_the_top_at_300_°C_per_s": "8.7e+12", "log10_rate_constant_per_s": {"rev-vdW-DF2": [-6.3, -2.9, -0.5], "r²SCAN+rVV10": [-7.4, -3.8, -1.3], "optB88-vdW": [-6.6, -3.2, -0.7], "RPBE": [-5.4, -2.2, 0.1], "range": [2.0, 1.6, 1.4], "range_without_RPBE": [1.1, 0.9, 0.8]}}, "from_the_gas": {"about": "Of an ideal gas that is trapped at every collision, and then either leaves or takes this step, on 15 sites a nm².", "collisions_per_site_and_s_at_10_Pa": [12000.0, 11000.0, 10000.0], "log10_chance_per_collision": {"rev-vdW-DF2": [0.0, 0.0, 0.0], "r²SCAN+rVV10": [0.0, 0.0, 0.0], "optB88-vdW": [0.0, 0.0, 0.0], "RPBE": [-3.4, -3.6, -3.7], "range": [3.4, 3.6, 3.7], "range_without_RPBE": [0.0, 0.0, 0.0]}}}, "in_rev-vdW-DF2": {"apart": {"CH3CHCH2*": "C to 3 Ti; H to 1 Ti (×2); C to 1 Ti", "CH3CHCH*": "C to 3 Ti; C to 1 Si and 2 Ti; H to 1 Ti", "H*": "H to 3 Ti"}, "along_the_path": {"before": {"eV_against_the_top_on_the_structures_mesh": -0.54, "parting_C1–H3_Å": 1.11, "bonded": "C to 3 Ti; H to 1 Ti (×2); C to 1 Si and 1 Ti"}, "top": {"eV_against_the_top_on_the_structures_mesh": 0.0, "parting_C1–H3_Å": 1.42, "bonded": "C to 3 Ti; H to 2 Ti; C to 1 Si and 2 Ti; H to 1 Ti"}, "after": {"eV_against_the_top_on_the_structures_mesh": -0.52, "parting_C1–H3_Å": 2.56, "bonded": "C to 3 Ti; H to 1 Si and 1 Ti; C to 1 Si and 2 Ti; H to 1 Ti"}}, "at_the_top": {"bonds_to_the_slab_Å": {"C1–Ti(s)": [2.15, 2.25, 2.38], "H3–Ti(s)": [1.93, 1.97], "C4–Si(s)": [2.27], "C4–Ti(s)": [2.32, 2.37], "H5–Ti(s)": [1.98]}, "own_bonds_Å": {"C1–H2": 1.11, "C1–C4": 1.48, "C4–H5": 1.16, "C4–C6": 1.53, "C6–H7": 1.1, "C6–H8": 1.1, "C6–H9": 1.1}, "bader_charge_e": -1.28, "bader_charges_e": {"C1": -0.7, "H2": 0.04, "H3": -0.18, "C4": -0.45, "H5": -0.06, "C6": 0.04, "H7": 0.01, "H8": 0.01, "H9": 0.01}, "work_function_eV": {"clean": 4.54, "with_it": 4.16}, "d_band_centre_of_the_bonded_atoms_when_clean_eV": 0.95, "moment_of_the_cell_μB": {"clean": 2.07, "with_it": 1.24}, "largest_move_of_a_slab_atom_Å": 0.21, "wavenumbers_cm-1": "847i 96 132 201 266 274 345 409 494 727 831 913 956 1011 1074 1105 1164 1359 1387 1418 1425 1450 2258 2879 2919 2982 3006", "structure_Å": "C1 0.00 0.00 1.20; H2 0.19 -0.64 2.09; H3 -1.25 -0.62 0.94; C4 -0.23 1.42 1.52; H5 -1.35 1.72 1.60; C6 0.39 1.99 2.79; H7 0.02 1.46 3.68; H8 0.16 3.06 2.90; H9 1.49 1.89 2.77; Ti(s) -0.12 -1.70 -0.27; Ti(s) -1.74 0.89 -0.16; Ti(s) 1.39 0.92 -0.14; Si(s) -0.10 2.96 -0.14"}}, "notes": ["No barrier was sought between the gas and its adsorbed state."], "doubts": ["Some of these results are doubtful; see the notes after them."], "notes_on_the_results": {"doubts": ["CH3CHCH2* has no spin in r²SCAN+rVV10, which would make the slab a stronger magnet. Its energy includes rev-vdW-DF2's change with spin less the clean slab's, of -0.03 eV.", "CH3CHCH2* had the program's warning on its electronic state: unconfirmed state.", "CH3CHCH* has no spin in r²SCAN+rVV10, which would make the slab a stronger magnet. Its energy includes rev-vdW-DF2's change with spin less the clean slab's, of -0.01 eV.", "CH3CHCH* had the program's warning on its electronic state: unconfirmed state.", "H* has no spin in r²SCAN+rVV10, which would make the slab a stronger magnet. Its energy includes rev-vdW-DF2's change with spin less the clean slab's, of -0.03 eV.", "H* had the program's warning on its electronic state: changed order, unconfirmed state.", "The top has no spin in r²SCAN+rVV10, which would make the slab a stronger magnet. Its energy includes rev-vdW-DF2's change with spin less the clean slab's, of -0.03 eV.", "The top had the program's warning on its electronic state: unconfirmed state."]}, "run_times": ["a search for a fragment's poses with the learned potential PET-MAD (99 atoms): 834 s on 16 vCPUs (Intel Xeon).", "a search for a step's saddles with the learned potential PET-MAD (99 atoms): 723 s on 16 vCPUs (Intel Xeon).", "rev-vdW-DF2 search for a saddle and its ends in our DFT code, with the learned potential PET-MAD choosing the steps, 2 runs (99 atoms): 3,349 to 3,732 s each on 16 vCPUs (AMD EPYC, Intel Xeon).", "rev-vdW-DF2 relaxation of a slab in our DFT code (90 atoms): 360 s on 16 vCPUs (AMD EPYC).", "rev-vdW-DF2 single point on a slab in our DFT code, with a search for lower electronic states, 5 runs (90 to 99 atoms): 38 to 9,352 s each on 16 vCPUs (AMD EPYC, Intel Xeon).", "r²SCAN+rVV10 single point on a slab in our DFT code, with a search for lower electronic states, 2 runs (90 to 99 atoms): 323 to 334 s each on 16 vCPUs (AMD EPYC, Intel Xeon).", "optB88-vdW single point on a slab in our DFT code, with a search for lower electronic states, 2 runs (90 to 99 atoms): 889 to 2,451 s each on 16 vCPUs (AMD EPYC, Intel Xeon).", "RPBE single point on a slab in our DFT code, with a search for lower electronic states, 2 runs (90 to 99 atoms): 626 to 1,175 s each on 16 vCPUs (AMD EPYC).", "searches for saddles and their ends with a learned potential, and not DFT (99 atoms): 17 s on one shared H100.", "rev-vdW-DF2 force constants of an adsorbate by finite differences in our DFT code, 2 runs (99 atoms): 947 to 1,186 s each on 16 vCPUs (AMD EPYC, Intel Xeon)."]}